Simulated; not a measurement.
{"formula": "RbH2Cl3", "space_group": "C2/c", "property": "relaxed structure and formation energy", "method": {"name": "r²SCAN", "program": "dft", "known_error": "On oxides and halides in our tests, it missed measured formation enthalpies by 0.07 eV per atom and volumes by 1% on average. Its competing phases and elements may have used any of our builds. Put on one zero, their energies agreed within 0.13 meV per atom in nine of ten, but about one magnetic run in fifty ended in another state."}, "notes": ["A learned potential took the relaxation's first steps, and DFT finished it. No distortion of lower symmetry was looked for, except any that an order of spins or orbitals brings, so the crystal may be unstable against one.", "The hull is built from a list of measured and predicted phases of these elements, in the same method. Most of those were relaxed by a learned potential and then loosely by DFT, which in a few left the potential's cell as it was.", "The formation energy leaves out zero-point energy, which matters with so much hydrogen.", "A label such as Cl1 counts that element's sites, in the structure's order.", "The formation energy is relative to bcc Rb, H₂ molecules and Cl₂ molecules.", "The gap of a halide in r²SCAN is typically 25 to 35% too narrow, by our tests."], "values": {"formation_energy_eV_per_atom": -1.165, "energy_above_hull_meV_per_atom": 2, "cohesive_energy_eV_per_atom": 2.72, "band_gap_eV": 6.2, "gap_is_direct": true, "least_direct_gap_eV": 6.2, "density_g_per_cm3": 2.23, "volume_Å3_per_atom": 24.07, "magnetic_order": "none", "dimensions_of_bonding": 3, "is_polar": false, "nearest_neighbours_Å": {"H–Cl": 1.37, "Rb–Cl": 3.28}, "neighbours": {"Rb": "9 Cl at 3.28 to 3.59 Å", "H": "1 Cl at 1.37 Å, facing 1 Cl at 1.86 Å (Cl–H···Cl 171°)", "Cl1": "2 H at 1.86 Å (bonded to other atoms) and 3 Rb (1 at 3.28 and 2 at 3.59 Å)", "Cl2": "1 H at 1.37 Å and 3 Rb (1 at 3.45, 1 at 3.47 and 1 at 3.54 Å)"}, "lowest_mixture_of_other_formulas": [{"formula": "RbH3Cl4", "space_group": "R-3c", "share_of_atoms": 0.667, "formation_energy_eV_per_atom": -1.026, "structure_is_by_analogy": true}, {"formula": "RbHCl2", "space_group": "I4/mcm", "share_of_atoms": 0.333, "formation_energy_eV_per_atom": -1.451, "structure_is_from": "OQMD"}], "energy_above_that_mixture_meV_per_atom": 2}, "structure": {"cell": {"a": 11.002, "b": 8.003, "c": 7.123, "beta": 112.91}, "sites": [["Rb", "4e", 0, 0.2308, 0.25], ["H", "8f", 0.1206, 0.332, 0.7286], ["Cl", "4e", 0, 0.8214, 0.25], ["Cl", "8f", 0.1972, 0.4456, 0.6803]], "relaxed_in": "r²SCAN", "before_relaxation": {"source": "a guess, made by putting other elements into another crystal's structure, and relaxing or resizing it with learned potentials", "space_group": "C2/c", "cell": {"a": 10.652, "b": 8.181, "c": 7.063, "beta": 105.19}, "sites": [["Rb", "4e", 0, 0.2366, 0.25], ["H", "8f", 0.1174, 0.3213, 0.7111], ["Cl", "4e", 0, 0.8347, 0.25], ["Cl", "8f", 0.1928, 0.4374, 0.6543]]}}, "notes_on_the_results": {"notes": ["Another structure of this formula, one from Alexandria in space group C2/c too but 17% larger in volume, lies 23 meV per atom above the crystal.", "No moments survive from a start with parallel spins.", "The band gap is direct, at Γ."]}, "run_times": {"relaxation_and_ground_state": ["The learned potential PET-MAD, first guess at the structure, which DFT may not use (12 atoms): 18 s on 4 vCPUs (Intel Xeon).", "r²SCAN single point, 2 runs (12 atoms): 7 s (30 k-points, spin-polarised) and 23 s (144 k-points) on 4 vCPUs (Intel Xeon).", "r²SCAN relaxation (12 atoms, 30 k-points, 8 steps): 24 s on 4 vCPUs (Intel Xeon).", "r²SCAN single point with band energies (12 atoms, 36 k-points, bands at 88 k-points): 4 s on 16 vCPUs (AMD EPYC).", "r²SCAN single point with band energies (12 atoms, 36 k-points, bands at 16 k-points): 9 s on 4 vCPUs (Intel Xeon).", "Together these used 6.5 vCPU-minutes."]}}